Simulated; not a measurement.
{"formula": "La2SiO5", "space_group": "P2_1/c", "property": "surface energy and band edges", "of": {"face": "(1 0 -1)", "termination": "O, with 2 O at 0.34 Å and La at 0.67 Å beneath it as cut"}, "method": {"name": "r²SCAN on a slab, with HSE06 for the band edges that are marked so", "program": "dft", "known_error": "In our tests on ten faces, ionisation energies were on average 0.4 eV off in HSE06 and 0.8 in r²SCAN, and up to 1.1 and 1.7 too low (MgO), and seven faces' affinities 0.3 and 0.4 eV off on average, and up to 0.9 and 1.2; the surface energy is untested."}, "notes": ["The band edges are the crystal's own, and leave out the face's states in the gap.", "The cut isn't flat, but goes round some atoms.", "The cut breaks 13.5 La–O (2.45 to 2.58 Å) bonds per nm², for the two new faces together.", "The slab is bare and stoichiometric. A learned potential (PET-OMat) chose its cut and starting positions, from which r²SCAN relaxed it, with its middle held. A reconstruction may have been missed.", "The remaining notes are on the crystal's structure and ground state.", "A crystal with this formula and space group has been made, but this one began from another, predicted structure, and needn't have the same arrangement of atoms.", "The gap in r²SCAN is typically 20 to 30% too narrow, by our tests."], "structure": {"cell": {"a": 4.28, "b": 10.501, "c": 10.494, "beta": 90.72}, "sites": [["La", "4e", 0.2398, 0.0626, 0.139], ["La", "4e", 0.2447, 0.7081, 0.0787], ["Si", "4e", 0.3325, 0.1359, 0.7004], ["O", "4e", 0.2322, 0.2476, 0.2987], ["O", "4e", 0.2336, 0.5137, 0.2216], ["O", "4e", 0.2471, 0.5973, 0.4821], ["O", "4e", 0.2617, 0.1863, 0.5557], ["O", "4e", 0.2928, 0.6339, 0.7675]], "relaxed_in": "r²SCAN", "starting_structure": "a calculated one from the Alexandria database", "slab": {"atoms": 160, "thickness_A": 19.9, "surface_cell": {"a": 10.5, "b": 11.28, "gamma": 90.0}}}, "values": {"surface_energy_J_per_m2": 0.7, "ionisation_energy_eV": 6.28, "electron_affinity_eV": 1.3, "ionisation_energy_hse06_eV": 7.02, "electron_affinity_hse06_eV": 0.93, "gap_at_face_eV": 4.78, "filled_surface_states_above_valence_top_eV": 0.2, "tensile_surface_stress_averaged_over_directions_N_per_m": 0.5, "outer_atoms_move_out_from_slab_middle_A": {"O": -0.09}}, "ground_state": {"method": "r²SCAN", "program": "dft", "energy_above_hull_meV_per_atom": 66, "magnetic_order": "none"}, "notes_on_the_results": {"notes": ["Another cut of this face gives 0.71 J/m².", "The remaining notes are on the crystal's structure and ground state.", "The crystal lies 66 meV per atom above another structure of this formula, one from the Materials Project in space group P2_1/c too but with its atoms arranged differently."]}, "run_times": {"this_property": ["The learned potential PET-OMat, first guess at the structure, which DFT may not use (32 atoms): 9 s on 4 vCPUs (Intel Xeon).", "The learned potential PET-OMat, screening and relaxations of candidate slabs, 3 runs (at most 128 atoms): from 4.1 min (1 face) to 16 min (13 faces) on 16 vCPUs (AMD EPYC), summing to 28 min.", "r²SCAN relaxation in a fixed cell, 9 runs (4 k-points, cell with vacuum): from 66 s (96 atoms, 6 steps) to 7.8 min (160 atoms, 9 steps) on 16 vCPUs (Intel Xeon), summing to 29 min.", "r²SCAN single point, 13 runs (cell with vacuum): from 28 s (128 atoms, 2 k-points) to 2.6 min (192 atoms, 4 k-points) on 16 vCPUs (Intel Xeon), summing to 18 min.", "r²SCAN single point, 3 runs (32 atoms): from 18 s (28 k-points) to 30 s (32 k-points) on 4 vCPUs, summing to 71 s.", "r²SCAN single point with band energies, 4 runs (4 k-points, cell with vacuum): from 7.4 min (160 atoms, bands at 14 k-points) to 10 min (192 atoms, bands at 12 k-points) on 16 vCPUs (Intel Xeon), summing to 34 min.", "r²SCAN single point with band energies, 2 runs (32 atoms, bands at 1 k-point): 12 s (12 k-points) and 14 s (20 k-points) on 4 vCPUs (Intel Xeon).", "HSE06 single point with band energies (32 atoms, 12 k-points, bands at 3 k-points): 60 s on 16 vCPUs (Intel Xeon).", "HSE06 single point, 4 runs (cell with vacuum): from 4.1 min to 8.6 min (both of those: 128 atoms, 2 k-points) on 16 vCPUs (Intel Xeon), summing to 26 min.", "Together these used 36 vCPU-hours.", "These runs were for 5 cuts of its faces together."]}}